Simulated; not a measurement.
{"formula": "YIrB", "space_group": "P-6m2", "property": "orbital make-up of the electronic states", "method": {"name": "r²SCAN, with Löwdin's projections of the states", "program": "our DFT code", "known_error": "In our tests on 61 crystals, our DFT code and VASP agreed within 0.05 eV on a centre and 1 point on a share nine times in ten, but another choice of orbitals often changes a share by 10 to 60% of itself, and typically moves a centre by 0.1 eV, or by 0.3 for an early metal's d and 0.7 for a metal's p."}, "notes": ["Our DFT code projects the states on free atoms' orbitals, made orthogonal by Löwdin's method, and our own script averages over energy, so counts and shares are approximate.", "A shell's centre is the mean energy of the middle 80% of its filled states, over all its element's atoms, and its marks are the means around their 10% and 90% points. Its count includes its share of the bonds, so a formally empty shell has one too.", "Energies are from the Fermi level, and states are counted down to −12 eV, or −17 for Y 4d and B 2p. A shell may have gaps between its marks, so its centre is a mean and needn't be a level. Weight in a distant band can pull a mark far out, and the centre too.", "Densities of states are of both spins, and are converged to about 5%, except beside narrow peaks and in dips. Those at the Fermi level are averaged over about 0.1 eV, so beside a steep edge they take in its tail.", "The rest of the states lies in shells that aren't named, such as most elements' outer s, or in no orbital, as between the atoms. Most metals' empty p shells aren't projected on, so their neighbours' counts and shares take in part of that weight.", "The d shell of Y is wide enough to take in part of the neighbours' states, so its weight in the filled states and at the Fermi level can be too high.", "These states are calculated without spin–orbit coupling, which would split Ir 5d."], "values": {"filled_shells": {"Y 4d": {"electrons_per_atom": 1.9, "centre_eV": -2.9, "lower_mark_eV": -7.1, "upper_mark_eV": -0.2}, "Ir 5d": {"electrons_per_atom": 7.9, "centre_eV": -3.66, "lower_mark_eV": -5.9, "upper_mark_eV": -1.9}, "B 2p": {"electrons_per_atom": 2.5, "centre_eV": -4.12, "lower_mark_eV": -5.7, "upper_mark_eV": -1.0}}, "states_at_the_fermi_level_per_eV_per_atom": 0.76, "mean_states_per_eV_per_atom_in_ranges_from_the_fermi_level": {"−1.5 to 0 eV": 0.41, "−0.3 to 0 eV": 0.64, "0 to 0.3 eV": 0.71, "0 to 1.5 eV": 0.68}, "shares_at_the_fermi_level_percent": {"Y 4d": 40, "Ir 5d": 27, "B 2p": 19, "the rest": 14}, "states_at_the_fermi_level_per_eV_per_atom_of_its_element": {"Y 4d": 0.91, "Ir 5d": 0.61, "B 2p": 0.43}}, "structure": {"cell": {"a": 3.652, "c": 4.311}, "sites": [["Y", "1a", 0, 0, 0], ["Ir", "1d", "1/3", "2/3", 0.5], ["B", "1f", "2/3", "1/3", 0.5]], "relaxed_in": "r²SCAN", "starting_structure": "a calculated one from the Alexandria database"}, "ground_state": {"method": "r²SCAN", "program": "our DFT code", "energy_above_hull_meV_per_atom": 75, "magnetic_order": "none"}, "notes_on_the_results": {"notes": ["Within 1.5 eV of the Fermi level the density of states, per eV and atom and averaged over about 0.1 eV, is highest (0.88) at +0.65 eV. Within 1.5 eV of the Fermi level it is lowest (0.28) at −0.85 eV."]}, "run_times": {"this_property": ["Our DFT code, r²SCAN single point with density of states (3 atoms, 968 k-points, 6,615-point k-mesh for the density of states): 17 s on 4 vCPUs (AMD EPYC)."]}}